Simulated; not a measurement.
{"formula": "Ba2Mg3In5", "space_group": "Ibam", "property": "orbital make-up of the electronic states", "method": {"name": "r²SCAN, with Löwdin's projections of the states", "program": "our DFT code", "known_error": "In our tests on 61 crystals, our DFT code and VASP agreed within 0.05 eV on a centre and 1 point on a share nine times in ten, but another choice of orbitals often changes a share by 10 to 60% of itself, and typically moves a centre by 0.1 eV, or by 0.3 for an early metal's d and 0.7 for a metal's p."}, "notes": ["Our DFT code projects the states on free atoms' orbitals, made orthogonal by Löwdin's method, and our own script averages over energy, so counts and shares are approximate.", "A shell's centre is the mean energy of the middle 80% of its filled states, over all its element's atoms, and its marks are the means around their 10% and 90% points. Its count includes its share of the bonds, so a formally empty shell has one too.", "Energies are from the Fermi level, and states are counted down to −17 eV. A shell may have gaps between its marks, so its centre is a mean and needn't be a level. Weight in a distant band can pull a mark far out, and the centre too.", "Densities of states are of both spins, and are converged to about 5%, except beside narrow peaks and in dips. Those at the Fermi level are averaged over about 0.1 eV, so beside a steep edge they take in its tail.", "The rest of the states lies in shells that aren't named, such as most elements' outer s, or in no orbital, as between the atoms. Most metals' empty p shells aren't projected on, so their neighbours' counts and shares take in part of that weight.", "The empty d shell of Ba is projected on for the shares, and not for the counts.", "The d shell of Ba is wide enough to take in part of the neighbours' states, so its weight at the Fermi level can be too high.", "These states are calculated without spin–orbit coupling, which would split Ba 5p and In 5p."], "values": {"filled_shells": {"Ba 5p": {"electrons_per_atom": 6.0, "centre_eV": -13.84, "lower_mark_eV": -13.9, "upper_mark_eV": -13.8}, "In 5s": {"electrons_per_atom": 1.4, "centre_eV": -5.32, "lower_mark_eV": -7.5, "upper_mark_eV": -2.2}, "In 5p": {"electrons_per_atom": 2.8, "centre_eV": -1.91, "lower_mark_eV": -5.7, "upper_mark_eV": -0.4}}, "states_at_the_fermi_level_per_eV_per_atom": 0.37, "mean_states_per_eV_per_atom_in_ranges_from_the_fermi_level": {"−1.5 to 0 eV": 0.59, "−0.3 to 0 eV": 0.5, "0 to 0.3 eV": 0.37, "0 to 1.5 eV": 0.31}, "shares_at_the_fermi_level_percent": {"In 5p": 61, "Ba 5d": 23, "In 5s": 7, "the rest": 9}, "states_at_the_fermi_level_per_eV_per_atom_of_its_element": {"Ba 5d": 0.43, "In 5s": 0.051, "In 5p": 0.45}}, "structure": {"cell": {"a": 12.427, "b": 13.809, "c": 6.919}, "sites": [["Ba", "8j", 0.2436, 0.3733, 0], ["Mg", "4a", 0, 0, 0.25], ["Mg", "8j", 0.1274, 0.626, 0], ["In", "4b", 0.5, 0, 0.25], ["In", "8g", 0, 0.2398, 0.25], ["In", "8j", 0.1417, 0.1218, 0]], "relaxed_in": "r²SCAN", "starting_structure": "a calculated one from the Alexandria database"}, "ground_state": {"method": "r²SCAN", "program": "our DFT code", "energy_above_hull_meV_per_atom": 35, "magnetic_order": "none"}, "notes_on_the_results": {"notes": ["Within 1.5 eV of the Fermi level the density of states, per eV and atom and averaged over about 0.1 eV, is highest (0.77) at −1.05 eV. It stays above half of that from −1.63 to −0.03 eV, which reaches beyond those 1.5 eV. Within 1.5 eV of the Fermi level it is lowest (0.21) at +0.65 eV.", "The remaining notes are on the crystal's structure and ground state.", "The crystal lies 35 meV per atom above another structure of this formula, one built by analogy with a form of Sr₂Mg₃In₅, in space group P-4m2."]}, "run_times": {"this_property": ["Our DFT code, r²SCAN single point with density of states, 2 runs (20 atoms, 6×6×6 k-mesh, 11×11×11 k-mesh for the density of states): 2.7 to 4.5 min each on 16 vCPUs (Intel Xeon).", "Of these, the runs added for the analysis of the shells (methods run: r²SCAN) used 72 vCPU-minutes.", "Of these, the runs added for the analysis of the Fermi level (methods run: r²SCAN) used 43 vCPU-minutes.", "A calculation may also rest on runs that weren't added for it."]}}